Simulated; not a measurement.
{"formula": "Sr2CaBiN", "space_group": "P4/mmm", "property": "effective masses", "method": {"name": "r²SCAN+rVV10 without spin–orbit coupling or phonons, as the bare bands' conductivity masses, averaged over each edge's carriers at 300 K", "program": "The DFT code and BoltzTraP2 26.3.1", "known_error": "In our tests on two lead chalcogenides, of whose gaps spin–orbit coupling takes much, masses without it were about four times the measured ones or more."}, "notes": ["A carrier's mass is the harmonic mean over directions.", "The distance to the next band is the least at one k-point, among the states within 0.1 eV of the edge.", "Spin–orbit coupling splits a degenerate valence top, and can make the holes' density-of-states mass lighter.", "The remaining notes are on the crystal's structure and ground state.", "The ground state's two gaps alone don't show whether spin–orbit coupling has inverted the bands.", "Without spin–orbit coupling, the gap in r²SCAN+rVV10 of a compound of Pb, Bi or Po can be far wider than the real one, as it is in PbTe and Bi₂Te₃.", "With spin–orbit coupling a gap in r²SCAN+rVV10 is usually too narrow, unless the bands are inverted, so it needn't be nearer the real one than the gap without."], "caution": "Some of these results are doubtful; see the notes after them.", "values": {"electron_mass_mₑ": 0.17, "electron_masses_by_direction_mₑ": {"in the ab plane": 0.13, "along c": 0.35}, "electron_density_of_states_mass_mₑ": 0.16, "effective_density_of_conduction_states_at_300_K_per_cm3": 1.6e+18, "conduction_bottom_at": "Γ", "distance_to_the_next_conduction_band_eV": 0.23, "hole_mass_mₑ": 0.34, "hole_masses_by_direction_mₑ": {"in the ab plane": 0.3, "along c": 0.45}, "hole_density_of_states_mass_mₑ": 0.51, "effective_density_of_valence_states_at_300_K_per_cm3": 9.2e+18, "valence_top_at": "Γ", "distance_to_the_next_valence_band_eV": 0.0}, "structure": {"cell": {"a": 5.196, "c": 4.903}, "sites": [["Sr", "2e", 0, 0.5, 0.5], ["Ca", "1a", 0, 0, 0], ["Bi", "1c", 0.5, 0.5, 0], ["N", "1b", 0, 0, 0.5]], "relaxed_in": "r²SCAN+rVV10", "starting_structure": "a calculated one from the Alexandria database"}, "ground_state": {"method": "r²SCAN+rVV10", "program": "dft", "energy_above_hull_meV_per_atom": 16, "magnetic_order": "none"}, "notes_on_the_results": {"notes": ["Spin–orbit coupling, which is left out, takes much of HSE06's gap, so the real masses may be far from these, and even several times lighter.", "Two bands meet at the valence top.", "Spin–orbit coupling may invert these bands, which would make these masses false."]}, "run_times": {"this_property": ["r²SCAN+rVV10 single point with band energies, 4 runs (5 atoms, 180 k-points): from 8 s (bands at 49 k-points) to 13 s (bands at 81 k-points) on 4 vCPUs (AMD EPYC), summing to 39 s.", "r²SCAN+rVV10 single point with band energies, 2 runs (5 atoms, 180 k-points, bands at 320 k-points): 6 s each on 16 vCPUs (AMD EPYC).", "BoltzTraP2, band interpolation and Boltzmann transport (5 atoms, 5 bands, 217 irreducible k-points): 11 s on 4 vCPUs (AMD EPYC).", "Together these used 6.5 vCPU-minutes."]}}